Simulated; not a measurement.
{"material": "amorphous Si₇₂Ba₂₈ oxynitride with 40% N", "nominal_atomic_percent": {"Ba": 11.51, "N": 23.56, "O": 35.34, "Si": 29.59}, "how_its_cells_were_made": "The learned potential PET-MAD-S 1.6 cooled 6 melts of about 102 atoms (starting temperature 3900 to 4400 K) at 86 to 97 K/ps, with its pressure corrected to DFT's, to 45% of their starting temperature, and then to 300 K in a few ps. VASP, in r²SCAN+rVV10 without spin, then relaxed each glass's atoms and volume at 0 K. Springs kept the hot anions from pairing. So fast a quench leaves more disorder than a real glass has, and the composition may really crystallise or unmix.", "cell": "Number 5 of 6. One cell's values scatter about the glass's.", "atoms_in_the_cell": {"Ba": 12, "N": 24, "O": 36, "Si": 30}, "structure": {"method": "A learned potential's quench, last relaxed in r²SCAN+rVV10 by our DFT code.", "cubic_cell_side_angstrom": 11.652, "positions_angstrom": {"Ba": [[0.56, 9.76, 7.08], [7.89, 4.56, 8.74], [9.99, 8.39, 3.94], [9.91, 1.09, 10.97], [3.95, 4.47, 4.31], [8.09, 8.84, 8.1], [2.58, 1.01, 0.4], [0.5, 3.61, 2.57], [7.88, 11.05, 2.73], [5.78, 0.19, 9.38], [1.68, 5.75, 9.31], [2.33, 8.89, 2.7]], "N": [[4.28, 0.13, 4.75], [5.71, 9.21, 2.15], [4.86, 2.14, 0.01], [1.59, 2.97, 5.28], [11.52, 8.24, 1.57], [2.91, 4.32, 0.19], [10.43, 3.65, 4.96], [9.02, 5.3, 10.97], [7.95, 4.49, 1.89], [3.75, 9.58, 11.62], [1.72, 8.87, 9.7], [4.08, 7.38, 9.63], [7.59, 4.37, 4.74], [2.24, 0.48, 6.89], [8.36, 1.88, 5.85], [11.41, 10.43, 2.9], [6.36, 6.51, 2.92], [6.5, 6.92, 9.03], [5.27, 4.62, 10.23], [9.64, 10.29, 0.74], [7.58, 1.64, 0.7], [9.98, 6.61, 8.74], [11.24, 1.54, 6.57], [3.08, 9.55, 6.12]], "O": [[5.33, 4.45, 1.37], [11.41, 6.56, 11.05], [8.01, 2.17, 3.23], [4.96, 7.6, 6.91], [1.26, 5.94, 1.67], [10.47, 5.64, 1.62], [10.11, 2.66, 8.92], [0.79, 5.41, 4.94], [3.8, 6.34, 2.03], [0.54, 1.24, 2.07], [10.37, 1.05, 4.06], [5.59, 9.55, 8.51], [9.75, 3.14, 1.08], [10.75, 9.8, 9.89], [1.15, 2.21, 8.7], [10.11, 8.33, 6.56], [2.86, 6.82, 5.73], [2.49, 7.14, 11.59], [5.68, 6.83, 0.16], [1.12, 0.3, 4.59], [9.08, 8.05, 10.82], [5.59, 0.87, 2.46], [9.06, 6.01, 3.82], [0.8, 8.09, 4.69], [5.84, 11.26, 0.34], [5.77, 2.4, 4.62], [3.35, 0.84, 9.44], [8.29, 10.55, 10.03], [3.55, 2.35, 3.15], [0.1, 4.11, 7.34], [9.62, 5.77, 6.33], [0.49, 6.84, 7.03], [0.68, 10.5, 0.21], [7.37, 8.78, 4.22], [4.68, 8.08, 4.36], [0.93, 11.44, 9.35]], "Si": [[1.23, 6.85, 5.56], [9.97, 1.94, 5.4], [0.35, 4.0, 5.7], [2.03, 0.81, 8.61], [11.36, 2.6, 7.97], [5.44, 6.29, 10.22], [9.24, 4.88, 5.04], [0.69, 10.03, 10.26], [3.32, 11.16, 5.87], [11.58, 6.72, 1.02], [7.4, 2.63, 4.71], [11.17, 9.86, 1.34], [10.45, 6.89, 7.22], [4.6, 3.83, 11.58], [9.84, 6.64, 10.38], [8.19, 2.78, 1.73], [5.24, 7.97, 8.5], [3.06, 8.38, 10.61], [2.69, 5.82, 0.87], [3.93, 8.14, 5.81], [5.13, 9.84, 0.79], [5.4, 6.06, 1.55], [4.69, 1.4, 3.75], [9.35, 9.66, 10.86], [1.21, 1.41, 5.8], [5.94, 1.25, 0.87], [7.61, 5.39, 3.27], [0.04, 0.34, 3.31], [9.29, 4.8, 0.84], [6.09, 8.22, 3.46]]}}, "density": {"method": "The volume that VASP's r²SCAN+rVV10 gave after the learned potential's quench.", "known_error": "It was 4% from the measured density (root mean square) in 45 oxide glasses and dense films.", "g_per_cm3": 3.57}, "thermal_conductivity": {"method": "Calculated by the harmonic theory of Allen and Feldman, in r²SCAN+rVV10 without spin, by our plane-wave PAW DFT code. That relaxed the cell's atoms again at its volume, to 0.003 eV/Å, and found its force constants by perturbation theory, at 500 eV and Γ. They were interpolated to 4×4×4 wavevectors, with the long-ranged forces of the Born charges. A mode's diffusivity sums its couplings to the others by the heat flux, and we gave that sum's delta function a Gaussian's standard deviation of 1.4 meV, which is four spacings of the lower half of the modes. The modes have Bose–Einstein statistics, and the structure is frozen at every temperature. Anharmonicity, the long free paths of sound waves, any electrons' heat and a film's interfaces are left out.", "known_error": "It usually reads low, and it failed its check on films. For about 55 bulk oxide glasses at room temperature, it gave a median 0.8 of the measured value, and 0.65 to 1.1 for eight in ten. About a quarter of those were measured as diffusivities, which we multiplied by our own heat capacities. For 19 oxide and nitride films the median was 0.8 too, but that range was 0.5 to 1.6, and it predicted the changes between one laboratory's films no better than assuming none. In–Zn and In–Ga–Zn oxides read 0.45 to 0.75, and no oxide of Hf or Zr could be checked. Other temperatures are nearly unchecked, and the cold values can be much lower still, as Si₃N₄'s was at 100 K.", "at_300_k_w_per_m_k": 0.637, "along_x_y_and_z_at_300_k_w_per_m_k": [0.582, 0.696, 0.633], "by_temperature_w_per_m_k": {"100 K": 0.315, "150 K": 0.438, "200 K": 0.526, "250 K": 0.59, "300 K": 0.637, "400 K": 0.701, "500 K": 0.74, "600 K": 0.765}}, "dielectric_response": {"method": "Perturbation theory in r²SCAN+rVV10 by our DFT code, on a shifted 2×2×2 mesh, with the ions' part from the harmonic modes at Γ. One soft mode can dominate that part in a cell.", "known_error": "These weren't themselves checked against measurements. In 356 oxide cells both constants were a median 2% above those of a method in VASP, whose static constant erred by about 25% against measured oxides. That one was 1.6 to 1.8 times too high for five of nine films with much La or Zr, and only 0.4 to 0.6 of the four highest measured constants, those of Nb₂O₅, SrTa₂O₆, LaLuO₃ and a bismuth borate.", "electronic_dielectric_constant": 3.08, "static_dielectric_constant": 12.2, "mean_born_charges_e": {"Ba": 2.65, "N": -2.2, "O": -1.94, "Si": 3.02}}, "run_times": ["r²SCAN+rVV10 relaxation, perturbation theory with a field and Allen–Feldman sums in our DFT code (102 atoms): 542 s on 16 vCPUs (AMD EPYC)."]}